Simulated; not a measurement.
{"formula": "Ba2MnTiO6", "space_group": "R-3m", "property": "Bader charges", "method": {"name": "r²SCAN+U (U = 1.7 eV on Mn and 1.4 eV on Ti), with Bader's analysis of the density", "program": "our DFT code", "known_error": "In our tests on over 100 crystals, our DFT code's and VASP's mean charges of an element differed by 0.01 e in the median, and by about 0.3 e at most, in perchlorates, where our DFT code's match a calculation with all the electrons."}, "notes": ["Sites are numbered by element in the order of the structure's list, and are given only where an element's atoms differ by 0.05 e or more.", "A Bader charge is not an oxidation state: in a salt it's usually smaller, and in an alloy it also counts how the atoms share the space.", "Our own script averages the atoms' charges, and gives any maximum of the density on a bond between two like atoms of a non-metal or metalloid to those atoms.", "The remaining notes are on the crystal's structure and ground state.", "In our tests on oxides, the gap in r²SCAN with a U missed measured ones by 0.5 eV on average, and was about as often too wide as too narrow.", "r²SCAN+U can choose the wrong magnetic order, or give one to a crystal that really has none."], "caution": "The crystal's structure or ground state is in some doubt; see the notes after the results.", "values": {"mean_charges_e": {"Ba": 1.6, "Mn": 1.98, "Ti": 2.31, "O": -1.25}, "charges_of_unlike_sites_e": {"Mn1": 2.03, "Mn2": 1.93}, "mean_basin_volumes_Å3": {"Ba": 21.3, "Mn": 6.7, "Ti": 6.8, "O": 12.4}}, "structure": {"cell": {"a": 5.694, "c": 27.866}, "sites": [["Ba", "6c", 0, 0, 0.1296], ["Ba", "6c", 0, 0, 0.2849], ["Mn", "3a", 0, 0, 0], ["Mn", "3b", 0, 0, 0.5], ["Ti", "6c", 0, 0, 0.4069], ["O", "18h", 0.1484, 0.8516, 0.4566], ["O", "18h", 0.1629, 0.8371, 0.039]], "relaxed_in": "r²SCAN+U (U = 1.7 eV on Mn and 1.4 eV on Ti)", "starting_structure": "a calculated one from the Materials Project"}, "ground_state": {"method": "r²SCAN+U", "program": "our DFT code", "energy_above_hull_meV_per_atom": 26, "magnetic_order": "antiferromagnetic"}, "notes_on_the_results": {"notes": ["The remaining notes are on the crystal's structure and ground state.", "The crystal lies 26 meV per atom above another structure of this formula, one from our own calculations in space group R3m."]}, "run_times": {"this_property": ["Our DFT code, r²SCAN+U single point with Bader charges (40 atoms, 100 k-points, spin-polarised): 1.8 min on 16 vCPUs (AMD EPYC)."]}}